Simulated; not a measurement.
{"formula": "MgGe2VO6", "space_group": "P2_1/c", "property": "band gap and magnetic moments under pressure", "method": {"name": "r²SCAN+U (U = 1 eV on V), from cells of slightly less and more volume with the shape and atoms relaxed, at 0 K", "program": "dft", "known_error": "In our tests of r²SCAN on nine mostly stiff crystals without moments, the gap's dE/d ln V was on average 1.0 eV from the measured one and its dE/dP 7 meV per GPa, though a soft crystal's error per GPa can be many times that, and those tests say nothing of a magnet's slopes."}, "notes": ["The remaining notes are on the crystal's structure and ground state.", "In our tests on oxides, the gap in r²SCAN with a U missed measured ones by 0.5 eV on average, and was about as often too wide as too narrow.", "r²SCAN+U can choose the wrong magnetic order, or give one to a crystal that really has none."], "caution": "Some of these results are doubtful; see the notes after them.", "values": {"gap_slope_with_pressure_meV_per_GPa": null, "gap_slope_with_log_volume_eV": null, "least_direct_gap_slope_with_log_volume_eV": null, "log_moment_slope_with_log_volume": 0.17, "hydrostatic_bulk_modulus_GPa": 121}, "structure": {"cell": {"a": 9.835, "b": 9.068, "c": 5.356, "beta": 104.25}, "sites": [["Mg", "4e", 0.2418, 0.0125, 0.4472], ["Ge", "4e", 0.059, 0.1602, 0.8342], ["Ge", "4e", 0.4567, 0.1558, 0.2561], ["V", "4e", 0.246, 0.6617, 0.4561], ["O", "4e", 0.1123, 0.1788, 0.1811], ["O", "4e", 0.1243, 0.6571, 0.7419], ["O", "4e", 0.1407, 0.0149, 0.729], ["O", "4e", 0.3611, 0.6548, 0.17], ["O", "4e", 0.3704, 0.5094, 0.6996], ["O", "4e", 0.3876, 0.2063, 0.5247]], "relaxed_in": "r²SCAN+U (U = 1 eV on V)", "starting_structure": "a calculated one from the Materials Project"}, "ground_state": {"method": "r²SCAN+U", "program": "dft", "energy_above_hull_meV_per_atom": 53, "band_gap_eV": 0.51, "magnetic_order": "antiferromagnetic"}, "notes_on_the_results": {"notes": ["With 2% less and more volume (steps of 0.02 in ln V), and the shape and atoms relaxed, in the same magnetic order, the pressure changes by +2.56 and −2.29 GPa, which is a bulk modulus of 121 GPa. Each 1% of volume changes a by 0.22%, b by 0.41% and c by 0.35%, and the angles too.", "The r²SCAN+U gap changes by −13 meV when squeezed and by +22 meV when stretched. Those make no single slope. The squeezed side alone gives a dE/d ln V of 0.64 eV and the stretched side 1.10, and neither counts as a result.", "The least direct gap changes by −10 meV when squeezed and by +19 meV when stretched. Those make no single slope. The squeezed side alone gives a dE/d ln V of 0.51 eV and the stretched side 0.95, and neither counts as a result.", "The integral of the spin density's size, which is 0.30 μB per atom, changes by −0.35% when squeezed and by +0.33% when stretched, so d ln m/d ln V is 0.17.", "The remaining notes are on the crystal's structure and ground state.", "Another structure of this formula, one from the Materials Project in space group C2/c, lies 12 meV per atom below the crystal."]}, "run_times": {"this_property": ["r²SCAN+U relaxation in a fixed cell, 7 runs (40 atoms, 84 k-points, spin-polarised): from 96 s to 6.5 min (both of those: 4 steps) on 16 vCPUs, summing to 33 min.", "r²SCAN+U single point with band energies, 3 runs (40 atoms, 84 k-points, bands at 57 k-points, spin-polarised): 57 s to 3.6 min each on 16 vCPUs, summing to 8.2 min.", "Together these used 11 vCPU-hours."]}}